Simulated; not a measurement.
{"formula": "Fe2NiPt3", "space_group": "Cmmm", "property": "magnetic ground state among collinear orders", "method": {"name": "r²SCAN", "program": "dft", "known_error": "On metals of V to Ni other than oxides and halides in our tests, it told rightly whether a magnet has a net moment or is an antiferromagnet in 82 of 96, made strong magnets' net moments 14% too large on average, and gave moments to 13 of 22 that have no magnetic order. Its competing phases and elements may have used any of our builds. Put on one zero, their energies agreed within 0.13 meV per atom in nine of ten, but about one magnetic run in fifty ended in another state."}, "notes": ["The moments are spins alone, and a site's is that within a sphere whose radius is about 0.4 of its atom's shortest bond.", "A label such as Pt1 counts that element's sites, in the structure's order.", "The values with spin–orbit coupling rest on a further run, with no atom moved and the spins started along c. All the others leave it out.", "Moments that are too large can reverse the polarisation's sign, as they do in iron.", "r²SCAN puts the magnetic metals Cr, Fe and Co too low in energy beside many of their compounds, so one that has been made can seem unstable, most of all where that element is among its competing phases.", "In our tests r²SCAN made most magnetic metals' net moments too large, a few by over half. A weak moment can be several times too large, and even a large one may not be real."], "caution": "Some of these results are doubtful; see the notes after them.", "values": {"magnetic_order": "ferromagnetic", "kind_of_order_is_decided_in_this_method": true, "net_moment_μB_per_formula_unit": 8.8, "magnetisation_T": 1.25, "site_moments_μB": {"Fe": 3.41, "Ni": 0.94, "Pt1": 0.44, "Pt2": 0.44}, "spin_polarisation_at_fermi_level_percent": -63, "with_spin_orbit": {"sizes_of_spin_moments_μB": {"Fe": 3.4, "Ni": 0.93, "Pt": 0.43}, "net_spin_moment_μB_per_formula_unit": 8.75}, "without_it_on_the_same_k_points": {"sizes_of_spin_moments_μB": {"Fe": 3.42, "Ni": 0.95, "Pt": 0.44}, "net_spin_moment_μB_per_formula_unit": 8.83}, "list_of_orders": [{"order": "parallel spins", "energy_meV_per_magnetic_atom": 0}, {"order": "spins opposed in all of the Fe–Fe pairs at 2.78 Å, all at 3.65 Å and none at 3.80 Å", "energy_meV_per_magnetic_atom": 30}, {"order": "spins opposed in none of the Fe–Fe pairs at 2.78 Å, half at 3.65 Å and none at 3.80 Å", "energy_meV_per_magnetic_atom": 31}, {"order": "spins opposed in half of the Fe–Fe pairs at 2.78 Å, none at 3.65 Å and all at 3.80 Å", "energy_meV_per_magnetic_atom": 50}]}, "structure": {"cell": {"a": 3.87, "b": 11.59, "c": 3.659}, "sites": [["Fe", "4i", 0, 0.3365, 0], ["Ni", "2a", 0, 0, 0], ["Pt", "2c", 0.5, 0, 0.5], ["Pt", "4j", 0, 0.1665, 0.5]], "relaxed_in": "r²SCAN", "starting_structure": "a calculated one from the Alexandria database"}, "ground_state": {"method": "r²SCAN", "program": "dft", "energy_above_hull_meV_per_atom": 8}, "notes_on_the_results": {"notes": ["By their coarse meshes of k-points, the list's energies can be several meV off.", "The polarisation is averaged over about 0.1 eV, and is negative since it favours the minority spin.", "This is the lowest state found from 15 collinear starts. The list's distances and energies, per Fe or Ni atom, are from rougher runs with fewer k-points, on the structure relaxed from parallel spins. With the two compared states relaxed and with the full k-points, the best other state lies 21 meV per Fe or Ni atom higher. The list leaves out further states, from +52 up.", "The best other state, which lay at +30 meV per Fe or Ni atom in the rougher runs, has relaxed into a structure that differs from the ground state's by a strain of up to 1.7% and shifts of up to 0.02 Å. A start with parallel spins that is relaxed from there reaches no clearly lower form."]}}